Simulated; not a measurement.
{"formula": "Sc5MgIn6", "space_group": "Immm", "property": "altermagnetism and spin splitting", "method": {"name": "r²SCAN", "program": "dft", "known_error": "Its classing of a given order agreed with a second analysis for all 137 antiferromagnets in our tests, so it is as sure as the calculated order and structure."}, "notes": ["The remaining notes are on the crystal's structure and ground state.", "r²SCAN can give a metal moments that are too large, or that the real one lacks, and can choose the wrong order."], "values": {"is_altermagnet": false, "largest_spin_moment_within_a_sphere_μB": 0.42}, "structure": {"cell": {"a": 4.506, "b": 8.7, "c": 13.588}, "sites": [["Sc", "2a", 0, 0, 0], ["Sc", "4i", 0, 0, 0.3375], ["Sc", "4j", 0.5, 0, 0.1651], ["Mg", "2d", 0.5, 0, 0.5], ["In", "4h", 0, 0.2504, 0.5], ["In", "8l", 0, 0.2497, 0.1685]], "relaxed_in": "r²SCAN", "starting_structure": "a calculated one from the Alexandria database"}, "ground_state": {"method": "r²SCAN", "program": "dft", "energy_above_hull_meV_per_atom": 23, "magnetic_order": "antiferromagnetic"}, "notes_on_the_results": {"notes": ["In the calculated order, spins are parallel out to 4.51 Å, and opposed in half of the Sc3–Sc3 pairs at 5.42 Å and in half of the Sc1–Sc3 pairs at 6.30 Å. That leaves out the Sc atoms with smaller moments. An element's sites are numbered as they come in the structure. The real crystal's pattern can be another.", "It isn't an altermagnet, since a translation takes one spin's atoms to the other's, which makes the two spins' bands the same at every k-point. None of the orders that were searched is one."]}}